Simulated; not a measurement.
{"material": "amorphous Cu₆₄La₂₃Mg₁₃", "nominal_atomic_percent": {"Cu": 64.0, "La": 23.0, "Mg": 13.0}, "how_its_cells_were_made": "The learned potential PET-MAD-S 1.6 cooled 6 melts of about 100 atoms (starting temperature 1700 to 1900 K) at 19 to 21 K/ps, with its pressure corrected to DFT's, to 45% of their starting temperature, and then to 300 K in a few ps. VASP, in r²SCAN at one k-point, without spin, then relaxed each glass's atoms and volume at 0 K. So fast a quench leaves more disorder than a real glass has, and the composition may really crystallise or unmix.", "cells": 6, "density": {"method": "The volume that VASP's r²SCAN gave after the learned potential's quench.", "known_error": "Against 31 measured amorphous metals it was 3% high on average, and its root-mean-square error in a change was 9%.", "g_per_cm3": 6.7}, "resistivity": {"method": "Calculated by the Kubo–Greenwood formula, in r²SCAN without spin, by our plane-wave PAW DFT code, at 500 eV on a shifted 3×3×3 mesh. The formula's delta function is broadened to a half-width of 0.1 eV at 1/e of its height. The cells' conductivities are averaged over the axes and then over the cells. The structure is VASP's relaxed one, with no thermal motion, so the temperature enters only by the Fermi function. Spin–orbit coupling, localisation beyond the cell, and a real sample's impurities, voids and surfaces are left out.", "known_error": "It narrowly missed our bar on 93 measured amorphous metals with under 40% of Mn, Fe and Co. It was about 10% low on average, and the root-mean-square error of the logarithm was 26% (32% among films), against 53% for one constant. By a split made afterwards, the 71 that are based on transition metals give 21% against 28%, with 83% of clearly different pairs in the right order, where our bar is 85%. All ten that measure over 300 µΩ cm came out at 0.4 to 0.7 of that. Only one of the 93 held nitrogen, and none was a boride or phosphide of an early transition metal.", "numerical_tests": "In tests on other cells, a 4×4×4 mesh moved seven resistivities by −2 to +7%. In PBEsol, 200 atoms moved three glasses' by about 1%, and raised a better conductor's by 19%. Our own sum on VASP's matrix elements agreed within 3% in three cells, in r²SCAN and PBEsol.", "cautions": ["Some of these results are doubtful; see the notes after them."], "at_300_k_microohm_cm": 128.0, "its_standard_error_over_the_cells": 2.0, "by_cell_microohm_cm": {"1": 121.0, "2": 130.0, "3": 131.0, "4": 127.0, "5": 135.0, "6": 125.0}, "at_other_broadenings_microohm_cm": {"0.05 eV": 131.0, "0.2 eV": 128.0, "0.4 eV": 132.0}, "notes_on_the_results": {"cautions": ["In cell 1, the program found no broadening at which the conductivity is level at 300 K.", "Among the checked alloys that were calculated at 100 to 200 µΩ cm, one constant did as well as this method (22%), so a small difference from another such alloy may not be real."]}}, "thermal_conductivity": {"method": "The electrons' part is from the same Kubo–Greenwood sums, in r²SCAN without spin, by our plane-wave PAW DFT code. The vibrations' part is by the harmonic theory of Allen and Feldman, in r²SCAN without spin, by our plane-wave PAW DFT code. That relaxed the atoms of cells 1 and 2 again, and found the force constants by perturbation theory, at 500 eV and Γ with the levels smeared by 0.2 eV. They were interpolated to 4×4×4 wavevectors, and the theory's delta function was given a standard deviation of 0.41 meV. The structure is frozen at every temperature. Anharmonicity and the long free paths of sound waves are left out.", "known_error": "It failed our check on 17 totals from laboratories, with a root-mean-square error of the logarithm of 44%, against 42% for a guess from one resistivity for all. Without one paper's three Fe–Sn films, whose values are indirect, those are 27 and 39%. By a split made afterwards, the seven non-magnetic ones, all bulk glasses of Zr or Pd, give 9 and 15%, but are too few to judge by. The electrons' part has the resistivity's error. In five non-magnetic glasses the vibrations' part was 0.4 to 0.8 of what the measured total leaves after the Wiedemann–Franz law. Only room temperature was compared.", "total_at_300_k_w_per_m_k": 6.05, "electrons_part_at_300_k_w_per_m_k": 5.68, "their_lorenz_number_v2_per_k2": 2.43e-08, "vibrations_part_at_300_k_w_per_m_k": 0.37, "total_by_temperature_w_per_m_k": {"100 K": 2.23, "150 K": 3.21, "200 K": 4.17, "250 K": 5.12, "300 K": 6.05, "400 K": 7.89, "500 K": 9.73, "600 K": 11.6}}, "thermopower": {"method": "The same Kubo–Greenwood sums, in r²SCAN without spin, by our plane-wave PAW DFT code.", "known_error": "It isn't converged in the mesh or the broadening, and halving or doubling that flipped its sign in about a third of 270 alloys. In three papers' nine glasses, eight of them based on Ca or Ga, its sign was right, and its root-mean-square error was 4 µV/K, against 6 for guessing zero. It didn't follow their changes with composition.", "at_300_k_microvolt_per_k": -2.1, "its_standard_error_over_the_cells": 2.0, "at_other_broadenings_microvolt_per_k": {"0.05 eV": -4.3, "0.2 eV": -0.6}}, "density_of_states": {"method": "Our sums over the same levels, in r²SCAN without spin, by our plane-wave PAW DFT code, each broadened by exp(−x²/s²) with s = 0.15 eV, and counting both spins.", "known_error": "It wasn't checked against measurements. A measured Sommerfeld coefficient is larger than the bare one, by the electrons' coupling to vibrations and spins.", "at_the_fermi_level_per_ev_and_atom": 0.55, "bare_sommerfeld_coefficient_mj_per_k2_and_mole_of_atoms": 1.3, "by_depth_below_the_fermi_level_per_ev_and_atom": {"0.5 eV": 0.51, "1 eV": 0.43, "1.5 eV": 0.43, "2 eV": 0.86, "2.5 eV": 2.98, "3 eV": 3.22, "3.5 eV": 3.3, "4 eV": 2.14, "4.5 eV": 0.8, "5 eV": 0.35, "5.5 eV": 0.22, "6 eV": 0.15, "6.5 eV": 0.12, "7 eV": 0.08, "7.5 eV": 0.05, "8 eV": 0.01}}, "thermodynamics": {"method": "Our harmonic sums over the modes of cells 1 and 2, in r²SCAN without spin, by our plane-wave PAW DFT code, at constant volume and with no part for electrons or spins.", "known_error": "They weren't checked against measurements. They leave out anharmonicity, expansion, the glass transition and the configurational entropy.", "heat_capacity_j_per_g_k": {"100 K": 0.241, "150 K": 0.283, "200 K": 0.301, "250 K": 0.311, "300 K": 0.316, "400 K": 0.322, "500 K": 0.324, "600 K": 0.326}, "vibrational_entropy_at_300_k_j_per_k_and_mole_of_atoms": 40.3, "zero_point_energy_mev_per_atom": 24.6}, "run_times": ["r²SCAN ground state and Kubo–Greenwood sums in our DFT code, 6 runs (99 to 101 atoms): 431 to 504 s each on 16 vCPUs (AMD EPYC).", "r²SCAN relaxation, perturbation theory and Allen–Feldman sums in our DFT code, 2 runs (99 to 101 atoms): 4,041 to 5,527 s each on 16 vCPUs (AMD EPYC)."]}